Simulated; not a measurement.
{"property": "capture of carriers at a defect's level", "host": "α-Al₂O₃", "formula": "Al2O3", "space_group": "R-3c", "defect": "Ru on a site of Al", "symbol": "Ru_Al", "level": "(+2/+1)", "series": ["Capture at the levels of Ru_Al in α-Al₂O₃", "Capture at the (+2/+1) level of Ru_Al in α-Al₂O₃, alone and with a neighbouring defect", "Capture at the (+2/+1) level of defects on a site of Al in α-Al₂O₃", "Capture at the (+2/+1) level of Ru on a cation's site, in several hosts"], "method": "Every value is calculated by DFT, and not measured, in our plane-wave PAW DFT code. Each is under its method's name: the screened hybrid HSE06; DD-r²SCAN, which is r²SCAN with a share of 1/ε∞ = 0.322 of unscreened exact exchange; the middle-range hybrid HISS; or plain r²SCAN, whose gap is too narrow. The cell has 190 sites, on r²SCAN's lattice, with one mean-value k-point and smooth cutoffs centred on 510 eV (HSE06 and HISS) and 540 eV (DD-r²SCAN and r²SCAN). Each charge's start came from a search of many sites, shapes and spins in r²SCAN and HSE06. HSE06 relaxed those starts. To find two states that a downhill path joins, one charge's structure is then given the other charge and relaxed. Each method relaxed both states at those spins, and followed each along the line through the minima, with closed shells kept unpolarised. Lower electronic states were searched for at both minima's structures, and not at the other points. The points take a looser SCF tolerance than the default, which moved a test's energy by under 0.2 meV. Where the carrier leaves its orbital on the defect, the difference of the two curves is extended as a straight line. Levels have Kumagai and Oba's correction (Phys. Rev. B 89, 195205), and count from that method's own band edges. The ions beyond the cell are added, as a second vibration that a point charge displaces, to the relaxation energies, Huang–Rhys factors, light, barriers and cross-sections. Cross-sections follow Alkauskas, Yan and Van de Walle (Phys. Rev. B 90, 075202), on each method's anharmonic curves. All take HSE06's electron–phonon coupling with the bands within 26 meV of the edge, uncorrected for the cell's charge, and a point charge's Sommerfeld factor at HSE06's harmonic mean mass. That analysis is by our own code. There is no spin–orbit coupling, dispersion term, vibrational entropy or narrowing of the gap by vibrations.", "lab_check": {"result": "This kind missed most of the marks that were set before it was compared with measurements. Only its levels passed. The figures are HSE06's, mostly for Si, Ge and GaN, and no gate oxide or silicon nitride was checked.", "levels": "Passed in HSE06 and DD-r²SCAN, and missed in the other two. 55 of 57 were found, and missed by 0.13 eV on average (10% of the gap), and by up to 0.67. DD-r²SCAN's missed by 0.13, HISS's by 0.18 and r²SCAN's by 0.28. Differences within a host missed by 0.14 eV, which is 90% of their mean size, though those over 0.2 eV had the right sign in 93% of pairs. The only three in oxides (Ga₂O₃ and ZnO) were all about 0.4 eV too shallow (34 to 71% of their depth). HSE06's gaps of GaN and AlN are 8% too narrow, and the other hybrids' 5 to 16% too wide. Oxides' gaps may be further off.", "relaxation_energies": "Missed. 20 were too large by 0.17 eV on average (53% of the measured mean), as an offset and not a factor, and the other hybrids' were larger still. In GaN about 0.07 eV of that comes from how the measured ones are defined. Changes within a host were good to 28%, and those over 0.1 eV had the right sign in 96% of pairs. Ten phonon energies were 37% too low, largely as they leave out the ions beyond the cell.", "light": "Missed. All 16 energies were too low, by 0.45 eV on average (17%; DD-r²SCAN's missed by 12% and HISS's by 11%) and by up to 1.3 in ZnO, though changes over 0.2 eV within a host all had the right sign. Ten widths in GaN were within 11% on average, but their order was unreliable.", "cross_sections": "Missed badly. 30 of 44 got a value. The 16 that release under three times their relaxation energy were off by a median factor of 10, and by up to 10⁵. The other 14 were off by a median factor of about 6,000, and by up to 10¹⁰ or more, nearly all too low, as were all 7 at attractive centres.", "barriers": "Missed. The cross-sections' own had a value for only 11, which missed by 0.02 eV on average, or as much as their size. Of the 16 classical barriers on the curves, 8 were under 0.1 eV, and the rest were 0.12 to 2.3 eV. So a high barrier or a small cross-section here doesn't show that the real capture is slow."}, "known_error": "A random sample, of 69 levels of 25 defects, was repeated in HSE06 in a cell about twice as large, at one k-point. In gaps over 2 eV the levels moved by 0.3% of the gap on average, the relaxation energies by 1.5% of their mean and the barriers by 5% of theirs. In narrower gaps those were 1.3%, 7% and 27%, the last mostly in a few cases. Cross-sections typically moved under twofold, but at worst by over 10⁵ (in Ge). By the later, fuller set of those repeats, about one in nine distances between the minima, and one in seven Huang–Rhys factors, moved by 10% or more. Searching 26 crossings in all coordinates changed their barriers by about 20% of their mean, and lowered 5 by over 0.1 eV. In a small cell, VASP's HSE06 repeated 172 sums of the two relaxation energies to 0.3% of their mean in the wider gaps, and to 0.5% in the narrower. In one more it ended in another electronic state, and was 55% higher. A barrier that rests on an extended curve is rough. Searching 47 defects again, with three times the random moves, found a state that was over 0.1 eV lower at 5 of their 154 stable charges (3%), all in oxides.", "definitions": "Q is the mass-weighted distance along the straight line from the higher charge's minimum (x = 0) to the lower's (x = 1). A charge's relaxation energy is its energy at the other's structure above its own minimum. Its phonon energy is from the cell's curvature along Q about that minimum, and its Huang–Rhys factor counts the phonons in its relaxation. A barrier on the curves is the least classical energy at which the two states meet, with the carrier at its band's edge. Tunnelling or a crossing off the line can make a real activation energy far lower, and a repulsive centre's field adds to it. Marcus's is (released − λ)²/4λ, for the mean relaxation energy λ, where the two are within twofold. A capture is inverted if it releases more than the final charge's relaxation energy. Light's energies are vertical ones, between the level and that band's edge. They're given where they lie in the gap and both charges keep the carrier on the defect, and don't show that it glows. A width is at half height, for a Gaussian. It takes one vibration along the line for all those in the cell, and so is narrower than they would give wherever soft and stiff ones both take part. A cross-section is for direct capture by many phonons alone, into one final structure, and is the coefficient over √(3kT/m), with the density-of-states mass. It leaves out capture through excited or hydrogen-like states, other vibrations, Auger capture and light, so a real one can be far larger. The carrier is taken to be in its band, though many oxides trap holes by themselves. A host's atom between the sites, with an empty site beside it, has sometimes just swung aside by about 1 Å, with its bonds whole. A small v is a vacancy.", "band_gap_eV": {"HSE06": 8.11, "DD-r²SCAN": 10.15, "HISS": 9.45, "r²SCAN": 7.15}, "level_above_valence_band_eV": {"HSE06": 1.41, "DD-r²SCAN": 2.26, "HISS": 1.67, "r²SCAN": 0.99}, "distance_between_the_minima_u½Å": {"HSE06": 0.93, "DD-r²SCAN": 0.96, "HISS": 0.96, "r²SCAN": 0.88}, "longest_move_of_an_atom_Å": {"HSE06": 0.08, "DD-r²SCAN": 0.09, "HISS": 0.09, "r²SCAN": 0.08}, "part_of_each_relaxation_energy_from_ions_beyond_the_cell_eV": 0.39, "states": [{"charge": 2, "net_spin_μB": 3, "structure_in_HSE06": "One Ru lies on a 6-fold site of Al, with 6 O at 1.89 to 1.96 Å.", "relaxation_energy_eV": {"HSE06": 0.99, "DD-r²SCAN": 1.06, "HISS": 1.07, "r²SCAN": 0.9}, "phonon_energy_meV": {"HSE06": 77, "DD-r²SCAN": 79, "HISS": 79, "r²SCAN": 75}, "Huang_Rhys_factor": {"HSE06": 11.0, "DD-r²SCAN": 12.0, "HISS": 12.0, "r²SCAN": 10.0}}, {"charge": 1, "net_spin_μB": 2, "structure_in_HSE06": "One Ru lies on a 6-fold site of Al, with 6 O at 1.91 to 2.00 Å.", "relaxation_energy_eV": {"HSE06": 1.02, "DD-r²SCAN": 1.09, "HISS": 1.1, "r²SCAN": 0.94}, "phonon_energy_meV": {"HSE06": 78, "DD-r²SCAN": 80, "HISS": 81, "r²SCAN": 77}, "Huang_Rhys_factor": {"HSE06": 12.0, "DD-r²SCAN": 12.0, "HISS": 12.0, "r²SCAN": 11.0}}], "electron_capture": {"reaction": "Ru_Al(+2) + e⁻ → Ru_Al(+1)", "centre": "attractive", "energy_released_eV": {"HSE06": 6.7, "DD-r²SCAN": 7.89, "HISS": 7.77, "r²SCAN": 6.17}, "barrier_rests_on_an_extended_curve_in": "HSE06, DD-r²SCAN, HISS and r²SCAN", "barrier_on_the_curves_eV": {"HSE06": "over 2.5", "DD-r²SCAN": "over 2.5", "HISS": "over 2.5", "r²SCAN": "over 2.5"}, "Marcus's_barrier_eV": {"HSE06": "over 2.5", "DD-r²SCAN": "over 2.5", "HISS": "over 2.5", "r²SCAN": "over 2.5"}, "emitted_light_eV": {"HSE06": 5.68, "DD-r²SCAN": 6.8, "HISS": 6.67, "r²SCAN": 5.22}, "its_width_at_0_K_eV": {"HSE06": 0.71, "DD-r²SCAN": 0.73, "HISS": 0.74, "r²SCAN": 0.69}, "absorbed_light_that_frees_the_carrier_eV": {"HSE06": 7.69, "DD-r²SCAN": 8.96, "HISS": 8.84, "r²SCAN": 7.07}, "doubts_on_the_cross_section": "In HSE06 the capture releases over three times its relaxation energy, where one vibration gives far too little, and other routes usually take over. An attractive centre often captures much faster through its hydrogen-like states.", "direct_multiphonon_cross_section_at_300_K_cm²": {"HSE06": "under 1e-24", "DD-r²SCAN": "under 1e-24", "HISS": "under 1e-24", "r²SCAN": "under 1e-24"}, "in_HSE06": {"coupling_eV_per_u½Å": 0.0047, "coupling_taken_at": "Ru_Al(+1)", "Sommerfeld_factor_at_300_K": 20.0}}, "hole_capture": {"reaction": "Ru_Al(+1) + h⁺ → Ru_Al(+2)", "centre": "repulsive", "energy_released_eV": {"HSE06": 1.41, "DD-r²SCAN": 2.26, "HISS": 1.67, "r²SCAN": 0.99}, "barrier_on_the_curves_eV": {"HSE06": 0.05, "HISS": 0.09, "r²SCAN": 0.0}, "Marcus's_barrier_eV": {"HSE06": 0.04, "DD-r²SCAN": 0.32, "HISS": 0.08, "r²SCAN": 0.0}, "emitted_light_eV": {"HSE06": 0.42, "DD-r²SCAN": 1.19, "HISS": 0.6, "r²SCAN": 0.09}, "its_width_at_0_K_eV": {"DD-r²SCAN": 0.72}, "absorbed_light_that_frees_the_carrier_eV": {"HSE06": 2.43, "DD-r²SCAN": 3.35, "HISS": 2.77, "r²SCAN": 1.93}, "doubts_on_the_cross_section": "The coupling is that of one of several orbitals of nearly the same energy, so the carrier's own may differ. With the coupling at Ru_Al(+1) instead, HSE06 gives 2.6e-22 cm².", "direct_multiphonon_cross_section_at_300_K_cm²": {"HSE06": 5.7e-20, "DD-r²SCAN": 7e-22, "HISS": 3e-20, "r²SCAN": 1.1e-19}, "its_range_among_the_hybrids_in_decades": 1.9, "in_HSE06": {"coupling_eV_per_u½Å": 0.0062, "coupling_taken_at": "Ru_Al(+2)", "Sommerfeld_factor_at_300_K": 0.0013, "coefficient_at_300_K_cm³_per_s": 4.5e-13, "cross_section_cm²": {"150 K": 7.4e-21, "450 K": 1.5e-19}, "its_activation_energy_near_300_K_eV": 0.07}}, "agreement_between_methods": {"the_level_lies": {"in the gap's lower half": "HSE06, DD-r²SCAN, HISS and r²SCAN"}, "the_lower_barrier_on_the_curves_is": {"the hole's": "HSE06, DD-r²SCAN, HISS and r²SCAN"}, "the_electron's_capture_is": {"inverted": "HSE06, DD-r²SCAN, HISS and r²SCAN"}, "the_hole's_capture_is": {"inverted": "HSE06, DD-r²SCAN, HISS and r²SCAN"}, "range_of_λ_among_the_hybrids_as_percent_of_its_mean": 8}, "atoms_in_HSE06": {"orbital_that_takes_the_carrier": "By Löwdin's projections at x = 0.5 and one k-point, which can make like atoms differ, it has 70% on Ru1 (mostly d), 7% on O2 (mostly p) and 6% on O1 (mostly p), and 0% on the half of the atoms that is furthest from the defect.", "bonds_and_near_distances_that_change_most_Å_from_+2_to_+1": ["O2–Al4 2.052 → 1.950", "O2–Ru1 1.886 → 1.976", "O1–Al5 2.053 → 1.967", "O1–Ru1 1.886 → 1.959", "Al2–O2 2.064 → 1.995", "O1–Al3 2.064 → 1.996"], "columns": "atom | place at x = 0, in Å from the defect's middle | move to x = 1, in Å | moments at x = 0 and 1, in μB | Bader charges likewise", "nearest_atoms": ["Ru1 | 0.00 0.00 0.00 | 0.01 0.01 0.01 | 2.04 1.52 | 2.23 1.95", "O1 | -0.76 1.47 0.91 | -0.02 0.08 0.02 | 0.18 0.06 | -1.36 -1.48", "O2 | -0.89 -1.39 0.91 | -0.06 -0.05 0.03 | 0.18 0.05 | -1.36 -1.50", "O3 | 1.65 -0.08 0.91 | 0.03 -0.02 0.02 | 0.18 0.13 | -1.36 -1.45", "O4 | 0.71 1.30 -1.28 | 0.01 0.02 -0.02 | 0.07 0.04 | -1.46 -1.50", "O5 | -1.48 -0.03 -1.28 | 0.01 0.01 0.00 | 0.07 0.07 | -1.46 -1.50", "O6 | 0.77 -1.27 -1.28 | 0.00 -0.02 -0.03 | 0.07 0.02 | -1.46 -1.52", "Al1 | 0.00 0.00 -2.74 | 0.01 -0.01 0.04 | 0.01 0.01 | 2.58 2.58", "Al2 | -2.47 -1.42 -0.42 | 0.04 0.01 0.02 | 0.01 0.01 | 2.59 2.59", "Al3 | 0.00 2.85 -0.42 | -0.01 -0.04 0.01 | 0.01 0.01 | 2.59 2.59", "Al4 | -2.42 -1.39 2.28 | 0.03 0.00 -0.02 | 0.01 0.00 | 2.59 2.59", "Al5 | 0.01 2.79 2.28 | -0.02 -0.01 -0.02 | 0.01 0.01 | 2.59 2.59"]}, "curves_in_HSE06": {"columns": "x | Q in u½Å | the cell's energy in eV above its own minimum, of Ru_Al(+2) | of Ru_Al(+1). Brackets mark a point that the curve leaves out, as one charge's electrons are changing their state there or before it, and a dash one that wasn't obtained.", "points": ["-2.00 | -1.87 | 2.610 | –", "-1.48 | -1.38 | 1.408 | –", "-0.98 | -0.92 | 0.606 | –", "-0.48 | -0.45 | 0.143 | (1.336)", "0.00 | 0.00 | 0.000 | 0.623", "0.25 | 0.23 | 0.038 | 0.353", "0.50 | 0.47 | 0.151 | 0.157", "0.75 | 0.70 | 0.338 | 0.039", "1.00 | 0.93 | 0.597 | 0.000", "1.47 | 1.37 | 1.278 | 0.141", "1.97 | 1.84 | 2.269 | 0.601", "2.49 | 2.32 | (3.177) | 1.401", "3.02 | 2.82 | – | 2.602"]}, "repeats": {"HSE06_in_80_sites_at_one_k_point": {"level_above_valence_band_eV": 1.38, "distance_u½Å": 0.87, "relaxation_energies_eV": [1.01, 1.03], "barriers_eV": {"electron": "over 2.5", "hole": 0.04}, "sum_of_that_cell's_own_two_relaxation_energies_at_those_structures_eV": {"HSE06 in our DFT code": 0.999, "HSE06 in VASP 6.6.1, at 600 eV": 1.006}}}, "host_crystal": {"primitive_cell_Å": ["-4.7596 0.0000 0.0000", "2.3798 -4.1219 0.0000", "-2.3798 1.3740 4.3321"], "supercell_matrix": [[-2, -3, -1], [0, 2, -1], [3, 0, -1]], "nearest_image_Å": 12.7, "means_over_directions_in_r²SCAN": {"optical_permittivity": 3.1, "static_permittivity": 10.1, "mean_longitudinal_optical_phonon_meV": 108}, "masses_of_one_band_and_valley_in_HSE06": {"electron": {"density_of_states": 0.38, "harmonic_mean": 0.38}, "hole": {"density_of_states": 2.1, "harmonic_mean": 0.9}}}, "run_times": ["HSE06 relaxation and search for lower electronic states in our DFT code, 3 runs (190 atoms): 21 to 70 s each on one H200.", "HSE06 in our DFT code: both charges' relaxations, the points of both curves, and the searches for lower electronic states, 2 runs (80 to 190 atoms): 123 to 268 s each on one H200.", "HSE06 relaxation of the perfect supercell, and band edges in the primitive cell, in our DFT code, 2 runs (80 to 190 atoms): 9 to 22 s each on one H200.", "HSE06 electron–phonon couplings with the band edges in our DFT code (190 atoms): 149 s on one H100.", "DD-r²SCAN in our DFT code: both charges' relaxations, the points of both curves, and the searches for lower electronic states (190 atoms): 355 s on one H200.", "DD-r²SCAN relaxation of the perfect supercell, and band edges in the primitive cell, in our DFT code (190 atoms): 14 s on one H200.", "HISS in our DFT code: both charges' relaxations, the points of both curves, and the searches for lower electronic states (190 atoms): 341 s on one H200.", "HISS relaxation of the perfect supercell, and band edges in the primitive cell, in our DFT code (190 atoms): 28 s on one H200.", "r²SCAN in our DFT code: both charges' relaxations, the points of both curves, and the searches for lower electronic states (190 atoms): 865 s on 32 vCPUs (AMD EPYC).", "r²SCAN relaxation of the perfect supercell, and band edges in the primitive cell, in our DFT code (190 atoms): 12 s on 32 vCPUs (AMD EPYC)."]}